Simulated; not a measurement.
{"what": "The passage of one H₂ molecule from the gas through monolayer 1H-MoSe₂ with a vacancy of one Mo and three of its Se neighbours (cut from the upper face).", "series": ["Gases through monolayer 1H-MoSe₂ with a vacancy of one Mo and three of its Se neighbours (cut from the upper face) (the gas changes)", "H₂ through openings in monolayer 1H-MoSe₂ (the opening changes)"], "method": "Plane-wave PAW DFT in VASP 6.6.1, with Gaussian smearing of 0.01 eV, and a correction of the energy for the cell's dipole. Structures, and every value that names no other method, are from r²SCAN+rVV10 on Γ alone, at its own lattice constant. Structures, paths and vibrations are on quicker settings (450 eV, coarser grids and softer datasets), and the values under energies are single points at 500 eV. At each minimum and top the next lower total moment was tried too. So was the next higher, if the free guest and the empty sheet have that much, if moments were opposed, or if the gap for turning a spin was under 1.2 eV. Where a low-lying state had two or more unpaired electrons on separate atoms, one start with those opposed was tried as well. The values of HSE06+D3(BJ), rev-vdW-DF2, RPBE+D3(0) are single points at those structures, from r²SCAN+rVV10's lowest spin state and any of another total within 0.4 eV, and not their own minima or saddles. D3 is added by the library dftd3, with no three-body term. Each value under energies includes the change that r²SCAN+rVV10 gave on a shifted 2×2 k-mesh. The periodic cell is neutral, with one guest, and the sheet free-standing, with no substrate or field. Spin is collinear, with no spin–orbit coupling. Energies are static, with no zero-point or thermal terms, except where they say so.", "search": "The learned potential PET-MAD-S 1.6 proposed the structures. It relaxed the gas from 36 random places and turns within the sheet, each at a fixed height and within 2.1 Å of the defect's middle, and from ten above it. From 4 of the lowest of those in which the gas and the sheet stayed whole, it pulled the gas out to both sides, which gave no whole way through. For its well, r²SCAN+rVV10 also relaxed the gas from just over that middle, in two turns. Minima were relaxed in r²SCAN+rVV10 with every atom free and the cell fixed. No way was tried on which the gas comes out in pieces or changes atoms with the sheet, and reactions weren't searched for, so a lower route or minimum may exist.", "lab_check": "This kind missed four of its five marks against measurements, in r²SCAN+rVV10, one of them only for want of two rates. The barriers out of bilayer silica's cage for Ar, Kr and Xe are 1% under, 11% over and 22% over those that we infer from release temperatures on Ru (Zhong et al., Adv. Funct. Mater. 29, 1806583), so their rise from Ar to Xe is 57% too steep. Ten wells on graphene are 19% deeper in all than values scaled from graphite's, and neon's twice as deep. Three wells' heights are within 4%. Of twelve measured limits on rates through perfect sheets, ten are met, and for two we have no rate. We found no measured barrier for a known vacancy, boundary or hole, so those are unchecked.", "known_errors": "The search can miss a lower path or minimum. Eight random cases were searched again, harder and from another seed: seven gave the same within 2 meV, and one a top 16% higher. In cells 1.8 times as large, three cases on graphene and h-BN had tops and wells within 7%. The other functionals are at the main one's lattice constant, so part of their spread is strain. In graphene and h-BN, RPBE gains about 0.8 eV for each Å by which the sheet's bonds lengthen in all, which can be most of a low barrier, and rev-vdW-DF2 a third of that. On the chalcogenides that turns the relaxations' noise into up to 0.01 eV, or all of helium's well. ", "definitions": "Energies count from the free, relaxed gas and the empty sheet, unless they say otherwise. The path runs from above the sheet to below it. A height is that of the gas's centre of mass over the sheet's middle plane, as that lies about the opening. A well is a minimum in which the gas is whole, and none of its atoms lies within 1.2 times their covalent radii's sum of one of the sheet's. A minimum that fails that test counts as bonded, but for a noble gas's. The energy that is simply called the well's is that of the lowest before the path's first hump, or where the faces are alike, of any deeper one after its last, whose mirror image would come first. One within the opening is any between the first and last humps, and can lie outside the sheet. The contacts are the shortest, and the tightest for the atoms' covalent radii, and needn't be whole shells. An element's widening is the mean move, away from the gas and within the sheet's plane, of its atom that is nearest to the gas and any up to 0.3 Å further. A tilt is the angle of the molecule's axis from the upward normal.", "empty_sheet": {"cell": "Mo26Se51", "lattice_constant_A": 3.308, "faces_are_alike": false, "widest_straight_channel_radius_to_the_nuclei_A": 1.81, "cell_moment_muB": 0, "gap_between_the_cells_levels_at_Γ_eV": {"r²SCAN+rVV10": 0.89, "HSE06+D3(BJ)": 1.3}, "about": "It was relaxed from the lowest form that an earlier search, in our DFT code, had found from starts near the plain cut. One whose atoms have hopped to other sites could be lower.", "largest_move_as_the_opening_relaxed_A": 2.61, "rebuilt": "The form that is used here has moved one Se from a height of -1.7 to 0.9 Å."}, "free_gas": {"bonds_A": ["H–H 0.742"], "moment_muB": 0}, "outcome": "There is no barrier to give, as the learned potential found no way on which the gas came through whole and left the sheet's atoms in their places. DFT didn't test that. The search met a minimum in which the gas has broken, 0.24 eV under the free gas in r²SCAN+rVV10, which includes any change in the sheet's own form. The barrier to that wasn't calculated.", "energies": {"well_over_the_free_gas_eV": {"r²SCAN+rVV10": -0.062, "HSE06+D3(BJ)": -0.104, "rev-vdW-DF2": -0.067, "RPBE+D3(0)": -0.086}, "bonded_minimum_over_the_free_gas_eV": {"r²SCAN+rVV10": -0.241, "HSE06+D3(BJ)": -0.17, "rev-vdW-DF2": -0.337, "RPBE+D3(0)": -0.265}}, "agreement": {"well_over_the_free_gas": "The 4 functionals span 0.042 eV (68% of r²SCAN+rVV10's value), and agree on the sign."}, "with_tighter_settings": {"about": "r²SCAN+rVV10's energies over the free guest and the empty sheet, in eV, repeated at 600 eV with a finer grid and most metals' harder datasets, both without the finer k-mesh.", "well": {"usual": -0.062, "tighter": -0.062}, "bonded_minimum": {"usual": -0.235, "tighter": -0.23}}, "well": {"height_A": 3.36, "from_the_axis_A": 1.96, "tilt_degrees": 23, "own_bonds_A": ["H–H 0.745"], "closest_contacts_A": ["H to Mo 3.72", "H to Se 3.44", "H to Se 3.45", "H to Mo 3.81", "H to Se 3.53", "H to Se 3.56"], "bader_charge_e": -0.01, "largest_move_of_a_sheet_atom_A": 0.01, "cell_moment_muB": 0, "gap_between_the_cells_levels_at_Γ_eV": {"r²SCAN+rVV10": 0.89, "HSE06+D3(BJ)": 1.3}}, "bonded_minimum": {"height_A": 0.49, "from_the_axis_A": 1.88, "tilt_degrees": 70, "own_bonds_A": ["H–H 2.322"], "closest_contacts_A": ["H to Mo 1.86", "H to Mo 1.87", "H to Mo 1.89", "H to Mo 1.94"], "bader_charge_e": -0.65, "largest_move_of_a_sheet_atom_A": 0.45, "cell_moment_muB": 0, "gap_between_the_cells_levels_at_Γ_eV": {"r²SCAN+rVV10": 0.49, "HSE06+D3(BJ)": 0.79}}, "structures": {"about": "Cartesian positions in Å, from r²SCAN+rVV10, of the guest and then of 24 of the sheet's atoms about its way.", "cell": [[14.884, 8.593, 0.0], [-14.884, 8.593, 0.0], [0.0, 0.0, 17.0]], "empty": ["Mo 4.92 -2.83 -0.07", "Mo 3.38 0.04 -0.09", "Se 4.93 -0.96 1.61", "Se 4.98 -0.91 -1.74", "Se -3.30 1.85 1.64", "Se -3.29 1.95 -1.73", "Se 1.49 -0.78 -1.32", "Mo -1.70 2.83 -0.02", "Se 0.00 1.38 0.90", "Mo 1.70 2.83 -0.02", "Se 3.30 1.85 1.64", "Se 3.29 1.95 -1.73", "Se 1.67 4.69 1.65", "Se 1.63 4.73 -1.67", "Mo 4.96 2.87 -0.03", "Mo -1.67 -2.89 -0.21", "Se 0.00 -3.61 1.54", "Se 0.00 -3.85 -1.81", "Mo 1.67 -2.89 -0.21", "Se 3.24 -3.75 1.56", "Se 3.32 -3.85 -1.78", "Se -3.24 -3.75 1.56", "Mo -3.38 0.04 -0.09", "Se -1.49 -0.78 -1.32"], "well": ["H 1.64 -0.81 3.80", "H 1.82 -1.03 3.11", "Mo 4.92 -2.83 -0.07", "Mo 3.38 0.04 -0.10", "Se 4.93 -0.96 1.61", "Se 4.98 -0.91 -1.74", "Se -3.30 1.85 1.64", "Se -3.29 1.95 -1.73", "Se 1.49 -0.78 -1.32", "Mo -1.70 2.83 -0.02", "Se 0.00 1.38 0.89", "Mo 1.70 2.83 -0.02", "Se 3.30 1.85 1.64", "Se 3.29 1.95 -1.73", "Se 1.67 4.69 1.65", "Se 1.63 4.73 -1.67", "Mo 4.96 2.87 -0.03", "Mo -1.67 -2.89 -0.21", "Se 0.00 -3.61 1.54", "Se 0.00 -3.85 -1.81", "Mo 1.67 -2.89 -0.21", "Se 3.24 -3.75 1.56", "Se 3.32 -3.85 -1.78", "Se -3.24 -3.75 1.56", "Mo -3.38 0.04 -0.09", "Se -1.49 -0.78 -1.33"], "bonded_minimum": ["H 2.10 -1.26 0.88", "H 0.00 -1.85 0.08", "Mo 4.92 -2.85 -0.07", "Mo 3.24 -0.05 -0.11", "Se 4.89 -0.96 1.59", "Se 4.94 -0.92 -1.72", "Se -3.27 1.83 1.61", "Se -3.26 1.96 -1.74", "Se 1.58 -0.87 -1.75", "Mo -1.66 2.85 -0.03", "Se -0.01 1.38 0.95", "Mo 1.62 2.86 0.00", "Se 3.24 1.80 1.61", "Se 3.22 1.92 -1.70", "Se 1.67 4.71 1.66", "Se 1.62 4.74 -1.68", "Mo 4.93 2.84 -0.03", "Mo -1.58 -2.81 -0.09", "Se 0.02 -3.75 1.65", "Se 0.01 -3.85 -1.73", "Mo 1.64 -2.80 -0.09", "Se 3.26 -3.75 1.61", "Se 3.27 -3.80 -1.72", "Se -3.23 -3.72 1.60", "Mo -3.30 0.01 -0.13", "Se -1.49 -0.78 -1.52"]}, "run_times": ["r²SCAN+rVV10 relaxations of the perfect sheet's unit in VASP, at eight lattice constants (3 atoms): 997 s on 32 vCPUs (AMD EPYC).", "r²SCAN+rVV10 relaxation in VASP, with any trials of other spin states, 6 runs (77 to 79 atoms): 2,170 to 7,313 s each on 32 vCPUs (AMD EPYC, Intel Xeon).", "r²SCAN+rVV10 relaxation in VASP, with any trials of other spin states (2 atoms): 126 s on 8 vCPUs (AMD EPYC).", "a search for resting places and paths, by the learned potential PET-MAD-S 1.6 (79 atoms): 408 s on 8 vCPUs (Intel Xeon).", "single points in VASP, with any trials of other spin states, by r²SCAN+rVV10, rev-vdW-DF2, RPBE+D3(0), 3 runs (77 to 79 atoms): 9,950 to 12,210 s each on 16 vCPUs (AMD EPYC).", "single points in VASP, with any trials of other spin states, by r²SCAN+rVV10, HSE06+D3(BJ), 3 runs (77 to 79 atoms): 4,906 to 12,415 s each on 32 vCPUs (AMD EPYC, Intel Xeon).", "single points in VASP, with any trials of other spin states, by r²SCAN+rVV10, 4 runs (2 to 79 atoms): 143 to 6,908 s each on 32 vCPUs (AMD EPYC, Intel Xeon).", "the guest's vibrations by finite differences, in r²SCAN+rVV10, in VASP (2 atoms): 444 s on 8 vCPUs (Intel Xeon).", "single points in VASP, with any trials of other spin states, by r²SCAN+rVV10, rev-vdW-DF2, RPBE+D3(0) (2 atoms): 346 s on 8 vCPUs (AMD EPYC).", "single points in VASP, with any trials of other spin states, by r²SCAN+rVV10, HSE06+D3(BJ) (2 atoms): 256 s on 8 vCPUs (AMD EPYC).", "single points in VASP, with any trials of other spin states, by r²SCAN+rVV10 (2 atoms): 59 s on 8 vCPUs (Intel Xeon)."]}